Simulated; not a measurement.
{"formula": "Sr2Ir(OH)8", "space_group": "P2_1/c", "property": "effective masses", "method": {"name": "r²SCAN without spin–orbit coupling or phonons, as the bare bands' conductivity masses, averaged over each edge's carriers at 300 K", "program": "The DFT code and BoltzTraP2 26.3.1", "known_error": "We have no test on magnets or on bands as narrow as its electrons' and holes', whose masses depend strongly on the functional, and whose real carriers often hop as small polarons."}, "notes": ["A carrier's mass is the harmonic mean over directions.", "The distance to the next band is the least at one k-point, among the states within 0.1 eV of the edge.", "A density-of-states mass is that of one band with both spins which would hold as many carriers.", "Spin–orbit coupling on its heavy atoms can change the masses markedly.", "The moments are held in their order, which a real crystal may have lost at 300 K. Another order, even of nearly the same energy, can halve or double a heavy mass.", "Values are capped at 50 mₑ. A heavier mass is only rough, and the interpolation's noise can make it far too light.", "Coordinates of k are in the reciprocal axes of the conventional cell.", "The remaining notes are on the crystal's structure and ground state.", "The magnetic orders were compared without spin–orbit coupling, which is strong on Ir, and can change which is lowest.", "r²SCAN can choose the wrong magnetic order, or give one to a crystal that really has none."], "caution": "Some of these results are doubtful; see the notes after them.", "values": {"electron_mass_mₑ": 12, "electron_masses_by_direction_mₑ": {"along a": 4.7, "normal to the ab plane": 39, "along b": "over 50"}, "electron_density_of_states_mass_mₑ": 9.4, "effective_density_of_conduction_states_at_300_K_per_cm3": 7.2e+20, "conduction_bottom_at": "zone-boundary point k = (0, 0.5, 0.5)", "distance_to_the_next_conduction_band_of_its_spin_eV": 0.0, "distance_to_the_conduction_bottom_of_the_other_spin_eV": 2.62, "hole_mass_mₑ": 14, "hole_masses_by_direction_mₑ": {"along c": 5.8, "along b": 36, "normal to the bc plane": "over 50"}, "hole_density_of_states_mass_mₑ": 13, "effective_density_of_valence_states_at_300_K_per_cm3": 1.2e+21, "valence_top_at": "zone-boundary point k = (0.5, 0.5, −0.5)", "distance_to_the_next_valence_band_of_its_spin_eV": 0.0, "distance_to_the_valence_top_of_the_other_spin_eV": 0.26}, "structure": {"cell": {"a": 5.966, "b": 11.012, "c": 5.955, "beta": 112.73}, "sites": [["Sr", "4e", 0.2768, 0.1263, 0.6065], ["Ir", "2a", 0, 0, 0], ["O", "4e", 0.0224, 0.1695, 0.8758], ["O", "4e", 0.1144, 0.5629, 0.2495], ["O", "4e", 0.3485, 0.0272, 0.2324], ["O", "4e", 0.4388, 0.7299, 0.4715], ["H", "4e", 0.1393, 0.695, 0.734], ["H", "4e", 0.2395, 0.6259, 0.3346], ["H", "4e", 0.3611, 0.7406, 0.0761], ["H", "4e", 0.411, 0.0912, 0.1607]], "relaxed_in": "r²SCAN", "starting_structure": "a measured one from the Crystallography Open Database"}, "ground_state": {"method": "r²SCAN", "program": "dft", "energy_above_hull_meV_per_atom": 0, "magnetic_order": "ferromagnetic", "kind_of_order_is_decided_in_this_method": false}, "notes_on_the_results": {"notes": ["Electrons, whose edge lies at the zone-boundary point k = (0, 0.5, 0.5): 4.71 mₑ along a, 39.0 normal to the ab plane and 110 along b, with a harmonic mean of 12.1. Their density-of-states mass, that of one band with both spins which would hold as many carriers as all their valleys do, is 9.42 mₑ. Two bands of one spin meet at the edge. The other spin's edge lies about 2.62 eV higher.", "Holes, whose edge lies at the zone-boundary point k = (0.5, 0.5, −0.5): 5.76 mₑ along c, 35.9 along b and 57 normal to the bc plane, with a harmonic mean of 13.7. Their density-of-states mass, that of one band with both spins which would hold as many carriers as all their valleys do, is 13.1 mₑ. Two bands of one spin meet at the edge. The other spin's edge lies about 0.26 eV lower.", "The gap of these bands, 0.75 eV, is well under HSE06's, 2.14, so their edges may be other states than the real ones, or have other shapes.", "The remaining notes are on the crystal's structure and ground state.", "The magnetic order is undecided, since the lowest states are too close to rank with confidence.", "The gap depends on the order: in r²SCAN and on the same k-points, another state, with opposed spins and no net moment, has a gap that is 0.06 eV wider.", "Without a U, the gap in r²SCAN of a compound with moments on an open d shell can be several times too narrow."]}, "run_times": {"this_property": ["r²SCAN single point with band energies, 6 runs (38 atoms, 120 k-points, spin-polarised): from 23 s (bands at 1 k-point) to 82 s (bands at 320 k-points) on 16 vCPUs (AMD EPYC), summing to 4.7 min.", "BoltzTraP2, band interpolation and Boltzmann transport (38 atoms, 6 bands, 306 irreducible k-points): 4 s on 4 vCPUs (Intel Xeon).", "Together these used 76 vCPU-minutes."]}}